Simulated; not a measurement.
{"fragment": "Rh(C2H4)Cp", "formula": "RhC7H9", "abbreviations": {"Cp": "cyclopentadienyl, C5H5"}, "face": "Rh(100)", "about": "Part of a network of reactions for the thermal atomic layer deposition of Rh on itself. The slab was cut from the crystal at rev-vdW-DF2's lattice (a = 3.811 Å), and is 7.6 Å thick, with its lowest 60% of atoms held. In rev-vdW-DF2 its surface energy is 14% above that of the lowest face that was tried, (111). In rev-vdW-DF2's tests of this slab with Cl, CO and an adatom, a finer k-mesh than the energies' moved an energy of adsorption by up to 0.01 eV (0.6%), a wider cell (where the site was the same) by 0.007 eV (0.4%), and more held layers by 0.02 eV (1.1%), where the percentages are of those energies' mean size.", "method": "Plane-wave PAW DFT. rev-vdW-DF2 made the structures and vibrations, from starts that learned potentials proposed, and r²SCAN+rVV10, optB88-vdW and RPBE are single points on those structures. optB88-vdW is close kin to rev-vdW-DF2, so their agreement shows little, and RPBE has no dispersion, so it binds large fragments too weakly. A star marks what is adsorbed. Each fragment is alone in its cell on a clean face, where a film that grows is crowded and rough. Energies are electronic, with no zero-point energy unless they say so. The slab is Rh80, with its lowest 48 atoms held, in a cell of 1.16 nm² by 25 Å, with a dipole correction. Its k-mesh is 2×2 shifted for structures and 3×3 for energies, which are extrapolated from a Gaussian smearing of 0.2 eV. Each energy had a search for lower electronic states. rev-vdW-DF2's also tested for a magnet, and the other methods have spin only where it found one. Free molecules and solids were relaxed in rev-vdW-DF2 too, in cells and meshes of their own, and each method has one cutoff for them and the slab. Atoms count as bonded within 1.22 times the sum of their covalent radii plus 0.1 Å, and hollows of different stacking aren't told apart. Wavenumbers are with the slab held still, so by the reduced mass the stretch of a bond to one of its atoms is too low, by up to about half where that atom is much the lighter.", "search": "The learned potential PET-MAD relaxed 112 starts, which were made by docking it at random sites. It then tried 96 changes to the lowest. Another learned potential relaxed 144 more starts. DFT relaxed 6 of the proposed structures. Its state came from none of those searches' starts, but from a second search or a saddle's descent.", "known_errors": ["Against 9 binding energies of H, O and small molecules on Ru, Rh and Ir, derived from measurements, the mean absolute error was 0.33 eV (29% of the mean size) in rev-vdW-DF2, 0.49 (43%) in r²SCAN+rVV10, 0.33 (29%) in optB88-vdW and 0.29 (25%) in RPBE. In rev-vdW-DF2, all of them were too strong. RPBE's error is mostly that of NH₃ and two alkanes, which it binds too weakly or not at all. In rev-vdW-DF2, 7 differences between them of over 0.2 eV (0.61 on average) were 25% off, and 100% had the right sign. So rev-vdW-DF2 missed our pass mark (0.2 eV and 25%, with differences under 50% off and 85% right in sign). Trends between faces are barely tested. No measured case had a halogen, a precursor or a large ligand, or was on Mo or a compound.", "In all 26 whole reactions that were checked against tabulated enthalpies (of metal halides, carbonyls and RuO₄), all four methods put the way from the gaseous precursor to the film too far uphill, by a mean 1.6 to 1.9 eV a molecule (47% to 57% of the mean size). Their spread doesn't show this error, and how it's shared among the steps is unknown.", "A random 75 early fragments were searched again, about three times as hard and from another seed. In rev-vdW-DF2 that found a state over 0.1 eV lower (3% of a mean formation energy) in 6 of them, by at most 0.8 eV. The larger ones among them had had about 50 to 65 starts on PET-MAD, where later ones have 112."], "first_starts_that_became_something_else_on_PET-MAD": {"RhH(cyclo[CCHCHCHCH])(C2H4)*": 5, "Rh(cyclo[CCHCHCHCH])(C2H4)* + H*": 4, "Rh(Cp)* + C2H4*": 2, "Rh(CH2CH)(Cp)* + H*": 1, "others": 2}, "formation_energy_eV": {"reaction": "Rh(solid) + 7 CH4(g) → Rh(C2H4)(Cp)* + 9.5 H2(g)", "rev-vdW-DF2": 5.1, "r²SCAN+rVV10": 5.47, "optB88-vdW": 5.2, "RPBE": 7.93, "range": "2.83 eV, 48% of their mean size (0.37 eV without RPBE)", "signs": "agree"}, "in_rev-vdW-DF2": {"bonded": "Rh to 4 Rh; C to 1 Rh (×7)", "bonds_to_the_slab_Å": {"Rh1–Rh(s)": [2.54, 2.56, 2.56, 2.62], "C2–Rh(s)": [2.15], "C5–Rh(s)": [2.11], "C8–Rh(s)": [2.1], "C10–Rh(s)": [2.14], "C12–Rh(s)": [2.27], "C14–Rh(s)": [2.29], "C16–Rh(s)": [2.14]}, "own_bonds_Å": {"Rh1–C5": 2.34, "C2–C5": 1.48, "Rh1–H6": 1.87, "C5–H6": 1.17, "C8–C10": 1.49, "C10–C12": 1.46, "C12–C14": 1.44, "C8–C16": 1.49, "C14–C16": 1.46}, "bader_charge_e": -0.37, "bader_charges_e": {"Rh1": 0.08, "C2": -0.11, "C5": -0.16, "C8": -0.1, "C10": -0.09, "C12": -0.1, "C14": -0.1, "C16": -0.09}, "work_function_eV": {"clean": 5.37, "with_it": 4.33}, "d_band_centre_of_the_bonded_atoms_when_clean_eV": -1.69, "largest_move_of_a_slab_atom_Å": 0.12, "wavenumbers_cm-1": "63 89 96 110 121 150 153 181 215 283 356 384 393 460 543 560 592 694 732 748 750 762 801 866 887 889 896 913 964 984 989 1021 1027 1128 1158 1205 1213 1267 1301 1324 1344 1373 2246 2583 2926 2964 3006 3040 3044 3092 3103", "poses_and_their_eV_above_it_on_the_structures_mesh": [["Rh to 4 Rh; C to 1 Rh (×7)", 0.0], ["Rh to 4 Rh; C to 2 Rh; H to 1 Rh; C to 1 Rh (×4)", 0.37], ["Rh to 4 Rh; C to 1 Rh (×6); C to 2 Rh", 0.38], ["Rh to 4 Rh; C to 1 Rh (×4)", 0.43]], "structure_Å": "Rh1 0.00 0.00 1.72; C2 -3.24 1.27 2.09; H3 -3.59 0.28 2.42; H4 -3.82 2.09 2.53; C5 -1.77 1.46 2.16; H6 -1.29 0.69 2.89; H7 -1.45 2.46 2.49; C8 1.91 -1.83 2.04; H9 1.30 -1.24 2.79; C10 1.70 -3.31 2.05; H11 0.84 -3.74 2.57; C12 3.02 -3.94 2.11; H13 3.18 -4.94 2.51; C14 4.03 -2.91 2.11; H15 5.04 -3.04 2.51; C16 3.38 -1.60 2.05; H17 3.80 -0.73 2.58; Rh(s) 1.42 -1.33 0.06; Rh(s) 1.40 1.41 0.03; Rh(s) -1.32 -1.34 0.01; Rh(s) -1.34 1.46 0.10; Rh(s) -3.98 1.39 0.08; Rh(s) 1.38 -3.99 0.05; Rh(s) 4.10 -4.01 0.11; Rh(s) 4.08 -1.29 0.05"}, "doubts": ["Some of these results are doubtful; see the notes after them."], "notes_on_the_results": {"doubts": ["It is 0.37 eV higher in rev-vdW-DF2 in the lowest pose found with no bond past the usual limit.", "It has a pose 0.18 eV lower in rev-vdW-DF2 that counts as broken, though its Rh–C distance is only 2.74 Å, so its energy depends on where a bond is taken to end.", "In DFT 1 of its 6 starts didn't stay whole, and the lowest of those became Rh(C2H4)* + (Cp)*, so this minimum may be a high and short-lived one, whose energy is no guide to how strongly the face binds it."]}, "run_times": ["a search for a fragment's poses with the learned potential PET-MAD (97 atoms): 1,000 s on 16 vCPUs (Intel Xeon).", "relaxations with a learned potential, and not DFT (97 atoms): 30 s on one shared H100.", "rev-vdW-DF2 relaxation of a slab, 7 runs (80 to 97 atoms): 67 to 1,270 s each on 16 vCPUs (AMD EPYC, Intel Xeon).", "rev-vdW-DF2 single point on a slab, with a search for lower electronic states, 3 runs (80 to 97 atoms): 36 to 771 s each on 16 vCPUs (AMD EPYC, Intel Xeon).", "r²SCAN+rVV10 single point on a slab, with a search for lower electronic states, 2 runs (80 to 97 atoms): 157 to 224 s each on 16 vCPUs (AMD EPYC).", "optB88-vdW single point on a slab, with a search for lower electronic states, 2 runs (80 to 97 atoms): 79 to 129 s each on 16 vCPUs (AMD EPYC, Intel Xeon).", "RPBE single point on a slab, with a search for lower electronic states, 2 runs (80 to 97 atoms): 104 to 153 s each on 16 vCPUs (AMD EPYC, Intel Xeon).", "rev-vdW-DF2 force constants of an adsorbate by finite differences in the DFT code, 3 runs (97 atoms): 746 to 980 s each on 16 vCPUs (AMD EPYC, Intel Xeon)."]}